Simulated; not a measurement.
{"formula": "Tl3VO4", "space_group": "Imm2", "property": "second-order optical susceptibility", "method": {"name": "r²SCAN perturbation theory to third order, for the electrons at low frequency with the ions held", "program": "The DFT code, with our own scripts for the figures over directions", "known_error": "In our tests on 17 crystals with gaps over 1.5 eV in r²SCAN, a main entry was typically 15% from the one measured with infrared light and at worst 3 times it, in NaNO₂, and small entries were far rougher."}, "notes": ["The response has local fields but no excitons, and keeps r²SCAN's own gap, which is about 2.8 eV on its k-mesh, though a mesh can miss the band edges.", "d is half of χ⁽²⁾, in Voigt's notation with x, y and z along a, b and c. Symmetry, and Kleinman's at low frequency, gives the entries that aren't listed, and all change sign in the inverted crystal.", "A powder's d is Kurtz and Perry's root mean square over orientations, which ignores phase matching. The largest d is a size, without its sign.", "A direction in square brackets is a lattice vector's.", "The tests that give the known error had no compound of Tl.", "The values leave out spin–orbit coupling.", "The remaining notes are on the crystal's structure and ground state.", "A real form can lie above another if it is made at high pressure or temperature. DFT can also misrank two forms, as r²SCAN puts rutile above anatase, and hcp Co above bcc.", "In our tests on thirteen oxides of pentavalent V, the gap in r²SCAN was from 13% narrower than the measured one to 30% wider, and more often wider.", "With spin–orbit coupling a gap in r²SCAN is usually too narrow, so it needn't be nearer the real one than the gap without."], "structure": {"cell": {"a": 5.881, "b": 8.235, "c": 6.497}, "sites": [["Tl", "2a", 0, 0, 0], ["Tl", "4d", 0, 0.2351, 0.4724], ["V", "2b", 0, 0.5, 0.9577], ["O", "4c", 0.2545, 0, 0.311], ["O", "4d", 0, 0.3289, 0.1058]], "relaxed_in": "r²SCAN", "starting_structure": "a calculated one from the Materials Project"}, "values": {"powder_d_pm_per_V": 3.22, "largest_d_with_pump_and_harmonic_polarised_alike_pm_per_V": 5.46, "light_polarised_for_that_d": "along [011]", "d_pm_per_V": {"d32": 4.55, "d31": -2.53, "d33": 1.04}, "refractive_indices_for_light_polarised": {"along a": 2.317, "along b": 2.305, "along c": 2.216}, "miller_ratio_pm_per_V": 0.044}, "ground_state": {"method": "r²SCAN", "program": "dft", "energy_above_hull_meV_per_atom": 7, "magnetic_order": "none"}, "notes_on_the_results": {"notes": ["Miller's ratio is the powder's d over the cube of the mean linear susceptibility. The run bounds its own numerical error at 0.01 pm/V in an entry of d.", "The remaining notes are on the crystal's structure and ground state.", "The crystal lies 7 meV per atom above another structure of this formula, one from our own calculations in space group P6_3."]}, "run_times": {"this_property": ["r²SCAN DFPT Raman tensors and χ⁽²⁾ with their ground state (8 atoms, 4×4×4 k-mesh, further k-points of its own for the field's response): 49 s on 16 vCPUs (AMD EPYC)."]}}